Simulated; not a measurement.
{"formula": "KSr2RuO5", "space_group": "Immm", "property": "refractive index and optical absorption", "method": {"name": "r²SCAN by independent particles, moved to HSE06's gap, without excitons, local fields, phonons or spin–orbit coupling", "program": "dft", "known_error": "We have no test on magnets, and in our tests on 54 other crystals with direct gaps over 1.2 eV, it missed the refractive index measured below the gap by 3% on average."}, "notes": ["In a magnet one shift for all transitions is crude, and those within an ion's own shell, which colour many such crystals, are missing.", "The onsets share the error of HSE06's gap. In our one test on a magnet of a 4d or 5d metal HSE06's gap was about 2 eV wider than the measured one, and in 44 magnetic insulators of 3d metals it missed by 0.7 eV on average.", "The remaining notes are on the crystal's structure and ground state.", "r²SCAN can choose the wrong magnetic order, or give one to a crystal that really has none."], "caution": "Some of these results are doubtful; see the notes after them.", "values": {"refractive_index_at_long_wavelengths": 2.17, "electronic_permittivity": 4.71, "refractive_index_at_589_nm": 2.34, "refractive_index_at_589_nm_by_polarisation": {"along a": 2.51, "along b": 2.21, "along c": 2.29}, "birefringence_at_long_wavelengths": 0.172, "birefringence_at_589_nm": 0.305, "abbe_number": 6.3, "onset_of_direct_absorption_at_1_per_μm_eV": 2.86, "onset_above_band_gap_eV": 0.19, "onset_of_direct_absorption_at_10_per_μm_eV": 2.92, "direct_absorption_at_589_nm_per_μm": 0, "efficiency_of_an_ideal_solar_cell_0.5_μm_thick_by_direct_absorption_percent": 5.8}, "structure": {"cell": {"a": 3.882, "b": 6.127, "c": 11.411}, "sites": [["K", "2a", 0, 0, 0], ["Sr", "4j", 0.5, 0, 0.2796], ["Ru", "2c", 0.5, 0.5, 0], ["O", "2d", 0.5, 0, 0.5], ["O", "8l", 0, 0.2182, 0.3728]], "relaxed_in": "r²SCAN", "starting_structure": "a calculated one from the Alexandria database"}, "ground_state": {"method": "r²SCAN", "program": "dft", "energy_above_hull_meV_per_atom": 0, "magnetic_order": "antiferromagnetic"}, "notes_on_the_results": {"notes": ["Every transition is moved up by 1.33 eV, which makes the least direct gap 2.83 eV, as in HSE06. The band gap in HSE06 is 2.68 eV, and without phonons nothing is absorbed between the two.", "The transition across r²SCAN's least direct gap is forbidden or nearly so: its Kane energy 2|p|²/m is under 0.01 eV. No transition at that point up to 3.0 eV higher has a mean Kane energy of 1 eV. But absorption is strong just above that gap, so the transition across the least direct gap doesn't describe the edge.", "The polarisations' onsets lie close together: their spread, from where one reaches 1 per μm to where all do, is 0.03 eV.", "Up to 10 eV, the mean ε₂, smoothed by 0.1 eV, has 5 peaks, of which the lowest in energy and the most prominent are 5.4 at 3.1 eV, 6.8 at 4.3 eV, 5.8 at 7.2 eV and 4.1 at 8.4 eV.", "Sunlight (AM1.5G) offers 4.2 mA/cm² above the band gap of 2.68 eV, of which a film 500 nm thick on a mirror, with no reflection at its front, absorbs 2.6 by direct transitions. With only the radiative loss of a perfect absorber with that gap, a film's efficiency would be 5.8%.", "The order of its spins splits polarisations that the given structure makes alike, so the spread of the onsets is unsure, and the birefringence may owe something to that order.", "The remaining notes are on the crystal's structure and ground state.", "Without a U, the gap in r²SCAN of a compound with moments on an open d shell can be several times too narrow.", "The ground state leaves out spin–orbit coupling, which is strong on Ru, and can change or remove the moments, and with them the order and any gap."]}, "run_times": {"this_property": ["HSE06 single point with band energies (18 atoms, 3×3×3 k-mesh, bands at 6 k-points, spin-polarised): 25 s on 16 vCPUs (AMD EPYC).", "r²SCAN single point with independent-particle optics (18 atoms, 150 k-points, 75-point k-mesh for the optics, 162 bands, k·p interpolation between the k-points, spin-polarised): 89 s on 16 vCPUs (Intel Xeon).", "r²SCAN single point with independent-particle optics (18 atoms, 150 k-points, 1 k-point for the optics, 57 empty bands, spin-polarised): 37 s on 16 vCPUs (Intel Xeon).", "Together these used 40 vCPU-minutes."]}}